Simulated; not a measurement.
{"title": "On GaN(0001), with three F for every four top Ga atoms, AlCl(CH₃)₂ hands one CH₃ to one Ga atom, and leaves with one of the surface's halogen atoms", "sort": "barrier of a ligand exchange", "process": "A model of a step in thermal atomic layer etching. Materials and reagents are varied systematically, so this pair needn't be a known or workable etch.", "equation": "F* + AlCl(CH₃)₂ → CH₃* + AlFCl(CH₃)", "notation": "A star marks what is bound to the surface. Each gas is the one written molecule, though some would condense or form dimers, as those of Al and Ga do strongly.", "surface": "GaN(0001), with three F for every four top Ga atoms. The reacting atom is one of the top Ga atoms, chosen for its bonds to F. It starts with 3 N and 3 F as neighbours, of which no F is terminal. Only paths that hand the ligand to that atom were searched.", "series": [{"series": "On fluorides and fluorinated surfaces, AlCl(CH₃)₂ hands one CH₃ to a metal atom, and leaves with one of the surface's halogen atoms", "what_changes": "the surface", "here": "GaN(0001), with three F for every four top Ga atoms"}, {"series": "On GaN(0001), with three F for every four top Ga atoms, a reagent hands one CH₃ to one Ga atom, and leaves with one of the surface's halogen atoms", "what_changes": "the reagent", "here": "AlCl(CH₃)₂"}, {"series": "On GaN(0001), with three F for every four top Ga atoms, a compound of Al hands one CH₃ to one Ga atom, and leaves with one of the surface's halogen atoms", "what_changes": "the ligands that stay", "here": "AlCl(CH₃)₂"}, {"series": "On GaN(0001), with three F for every four top Ga atoms, AlCl(CH₃)₂ hands one CH₃ after another to one Ga atom", "what_changes": "the number that the atom has already", "here": 0}], "method": {"slab": "The slab was cut from the bulk crystal, with 4 bilayers, and H on three in four of the back's N atoms, which fills its bands. The lowest 2 bilayers and those H are held. A search with a learned potential then led to a lower form of its top, which DFT confirmed and relaxed. For this record DFT relaxed all but the 76 held atoms of the slab's 152 (Ga₆₄N₆₄H₁₂F₁₂), in a periodic cell of 12.71 by 12.71 Å at 120° (1.40 nm²) that is 27.5 Å high.", "dft": "Plane-wave PAW DFT, with a cutoff of 570 eV (around which the plane waves fade out), the Γ point alone, Gaussian smearing of 0.02 eV and a dipole correction. Each gas is one molecule in a box, at the same cutoff. Structures were converged on r²SCAN+rVV10's own forces, to 0.03 eV/Å unless a doubt says otherwise, by our optimiser, in which a learned potential only chooses the next point. Each energy is then a single point with a search for lower electronic states, magnetic ones included. The values in HSE06-D3(BJ), rev-vdW-DF2, RPBE and ωB97M-V are such single points on r²SCAN+rVV10's structures, and not those methods' own minima or saddles. RPBE has no dispersion term, so can put a state that dispersion binds, as it does a large adsorbed molecule, far too high.", "search": "Paths were searched with the potential PET-MAD (PET-MAD-S 1.6, learned from r²SCAN without spin), with D3(BJ) added. From 32 choices of reacting atoms it relaxed 215 poses with the bonds half made, tried to climb from 43 of them to saddles, and drove the bonds from 52 other starts, and found 40 paths, repeats included. The choices were of these sorts: Al goes to a bridging F of the same Ga atom; Al goes to a bridging F that isn't bonded to that Ga atom; Al goes to a terminal F that isn't bonded to that Ga atom. 7 of the lowest paths were then tried in DFT. The record gives one that runs downhill from the gas if there is one, and otherwise the lowest, preferring those without side reactions. Each saddle has a negative curvature in DFT, and was followed down on both sides. A lower path, or another reaction altogether, may exist. Any barrier between the gas and the path's start wasn't searched for in DFT. Where a path's products lie above its saddle, it was ranked mostly by their energy in the potential. The potential also searched for deeper bound states, from about 30 starts in which the ligand had already passed. By the potential, none was deep enough for its rise to the products to exceed the path's largest. DFT relaxed the adsorbed complex from a given start, which came from this gas's other exchange on this surface.", "zero_point_terms": "They are harmonic, from the vibrations of 19 atoms at and around the reacting bonds, with all the others held.", "warnings": "The optimiser's points go through the program's interface for dynamics, which can warn of a trajectory's energy whenever the search jumps to an unrelated structure. A real change of electronic state at a given structure shows against its single point, and is then listed as a doubt."}, "known_errors": ["This sort missed our check against the temperatures at which chlorosilanes begin to exchange Cl for F on fluoride powders, which tests only an order. Over 14 cases, the path's highest point over the free reagent in r²SCAN+rVV10 put 16 of 22 like pairs (73%) in the measured order, where the mark was 75% and chance gives 50%. No other reagent or sort of surface was tested. Si(CH₃)₄, which doesn't react, lay above SiCl₄ on 5 of the 5 fluorides that have both values, where the mark was 5 of 6. No single step's measured barrier was found.", "A search with twice the effort and another seed led DFT to a highest saddle or a product over 0.1 eV lower in 8 of 28 repeated cases (by up to 1.19 eV), and to another sort of outcome in 3. On bare oxides alone, it found a lower one in 4 of 7. A finer k-mesh changed 14 cases' energies by 0.003 eV on average (0.4% of their mean size), and by at most 0.01.", "Molecules and crystals passed our check of the changes between like cases, against measured or tabulated enthalpies, which include the vibrations that these energies lack. r²SCAN+rVV10's mean errors, with their shares of the enthalpies' mean size, were 0.17 eV (5%) for 19 sublimations of halides, 0.10 eV (9%) for 13 gaseous dimers and adducts, 0.31 eV (33%) for 9 gas reactions that each exchange two to four F for Cl (half of it from InF₃ alone) and 0.33 eV (35%) for 4 reactions that form gaseous acetylacetonates. In the first two groups its values mostly lie above the enthalpies. On r²SCAN+rVV10's structures the four shares were 4, 8, 50 and 52% in HSE06-D3(BJ); 11, 10, 39 and 46% in rev-vdW-DF2; 43, 42, 41 and 53% in RPBE; 4, 5, 35 and 24% in ωB97M-V.", "Energies are electronic ones, extrapolated to no smearing, with no zero-point, thermal or entropy terms and no spin–orbit coupling. They hold for this slab and coverage, and the slab's size wasn't varied for this case."], "doubts": ["The slab is undoped, so the field of the crystal's spontaneous polarisation isn't screened by carriers.", "Some of these results are doubtful; see the notes after them."], "reacting_bonds": {"site_and_mechanism": "Al goes to a terminal F that isn't bonded to that Ga atom", "bonds_to_form": ["C155–Ga127", "Al153–F142"], "bonds_to_break": ["Al153–C155"]}, "outcome": "One saddle was found on the path. The step's largest rise is from the path's end to the products apart.", "values": [{"quantity": "barrier", "definition": "The energy of the saddle less that of the adsorbed complex. The path itself starts 0.21 eV above the latter, and no barrier between those two was calculated.", "eV": {"r²SCAN+rVV10": 0.3, "HSE06-D3(BJ)": 0.29, "rev-vdW-DF2": 0.24, "RPBE": 0.21, "ωB97M-V": 0.23}, "agreement": "The slab's 4 methods with dispersion span 0.07 eV, or 23% of r²SCAN+rVV10's value.", "zero_point_term_to_add_eV": {"r²SCAN+rVV10": 0.02}}, {"quantity": "saddle's energy from the gas", "definition": "The energy of the saddle less that of the reactants apart. It's negative where the saddle lies below the gas's level.", "eV": {"r²SCAN+rVV10": -2.95, "HSE06-D3(BJ)": -3.18, "rev-vdW-DF2": -2.49, "RPBE": -1.33, "ωB97M-V": -2.94}, "agreement": "The slab's 4 methods with dispersion agree on the sign, and span 0.69 eV, or 23% of r²SCAN+rVV10's value. RPBE, without dispersion, has the same sign as r²SCAN+rVV10.", "zero_point_term_to_add_eV": {"r²SCAN+rVV10": 0.09}}, {"quantity": "reverse barrier", "definition": "The energy of the saddle less that of the path's end.", "eV": {"r²SCAN+rVV10": 1.52, "HSE06-D3(BJ)": 1.47, "rev-vdW-DF2": 1.44, "RPBE": 1.39, "ωB97M-V": 1.5}, "agreement": "The slab's 4 methods with dispersion span 0.08 eV, or 5% of r²SCAN+rVV10's value.", "zero_point_term_to_add_eV": {"r²SCAN+rVV10": -0.02}}, {"quantity": "largest rise", "definition": "Each method's own largest rise from one state to a later one, between the reactants and the products, among the states that it calculated. In r²SCAN+rVV10 it's from the path's end to the products apart.", "eV": {"r²SCAN+rVV10": 3.65, "HSE06-D3(BJ)": 3.72, "rev-vdW-DF2": 3.08, "RPBE": 1.99, "ωB97M-V": 3.6}, "agreement": "The slab's 4 methods with dispersion span 0.64 eV, or 18% of r²SCAN+rVV10's value.", "zero_point_term_to_add_eV": {"r²SCAN+rVV10": -0.09}}, {"quantity": "adsorption energy", "definition": "The energy of the adsorbed complex less that of the reactants apart. It's negative where the gas binds. That state is a chemically bound adduct, with Al153–F151 formed. Only places near the reacting sites were searched.", "eV": {"r²SCAN+rVV10": -3.25, "HSE06-D3(BJ)": -3.47, "rev-vdW-DF2": -2.73, "RPBE": -1.54, "ωB97M-V": -3.16}, "agreement": "The slab's 4 methods with dispersion agree on the sign, and span 0.74 eV, or 23% of r²SCAN+rVV10's value. RPBE, without dispersion, has the same sign as r²SCAN+rVV10.", "zero_point_term_to_add_eV": {"r²SCAN+rVV10": 0.08}}, {"quantity": "reaction energy", "definition": "The energy of the products apart less that of the reactants apart. It's negative where the step releases energy. The surface after was relaxed from this path's end, and may not be in its lowest form.", "eV": {"r²SCAN+rVV10": -0.82, "HSE06-D3(BJ)": -0.93, "rev-vdW-DF2": -0.85, "RPBE": -0.72, "ωB97M-V": -0.84}, "agreement": "The slab's 4 methods with dispersion agree on the sign, and span 0.11 eV, or 13% of r²SCAN+rVV10's value. RPBE, without dispersion, has the same sign as r²SCAN+rVV10.", "zero_point_term_to_add_eV": {"r²SCAN+rVV10": 0.02}}, {"quantity": "reaction energy before anything leaves", "definition": "The energy of the path's end less that of the reactants apart.", "eV": {"r²SCAN+rVV10": -4.47, "HSE06-D3(BJ)": -4.65, "rev-vdW-DF2": -3.92, "RPBE": -2.71, "ωB97M-V": -4.44}, "agreement": "The slab's 4 methods with dispersion agree on the sign, and span 0.73 eV, or 16% of r²SCAN+rVV10's value. RPBE, without dispersion, has the same sign as r²SCAN+rVV10.", "zero_point_term_to_add_eV": {"r²SCAN+rVV10": 0.11}}, {"quantity": "desorption energy of what leaves", "definition": "The energy of the products apart less that of the path's end. It includes the surface's relaxation afterwards, and no barrier to it was searched for.", "eV": {"r²SCAN+rVV10": 3.65, "HSE06-D3(BJ)": 3.72, "rev-vdW-DF2": 3.08, "RPBE": 1.99, "ωB97M-V": 3.6}, "agreement": "The slab's 4 methods with dispersion agree on the sign, and span 0.64 eV, or 18% of r²SCAN+rVV10's value. RPBE, without dispersion, has the same sign as r²SCAN+rVV10.", "zero_point_term_to_add_eV": {"r²SCAN+rVV10": -0.09}}, {"quantity": "reaction energy once the surface has settled", "definition": "The same equation's energy, with the surface after in the lowest form that a separate search found for the ligand on that atom. It was relaxed by DFT, at a cutoff of 570 eV throughout, and no path to it was calculated. This record's doubts don't cover that form. In that form, 6 of the surface's own F have gone to new sites, and that state's energy includes this, on which the methods can differ much.", "eV": {"r²SCAN+rVV10": -1.13, "rev-vdW-DF2": -1.19, "RPBE": -1.12, "HSE06-D3(BJ)": -1.26, "ωB97M-V": -1.15}, "agreement": "The slab's 4 methods with dispersion agree on the sign, and span 0.13 eV, or 12% of r²SCAN+rVV10's value. RPBE, without dispersion, has the same sign as r²SCAN+rVV10."}], "rate_constants": {"about": "log₁₀ of rates in s⁻¹ over one saddle at one site, by harmonic transition-state theory. Each takes its method's energies, and r²SCAN+rVV10's quantum vibrations of the atoms that the zero-point terms cover, with those under 50 cm⁻¹ raised to that. The spread is that of the methods with dispersion. It isn't the whole error, since tunnelling, other paths, anharmonic motion and the other atoms' entropy are left out. None is given where a barrier is too low for the theory, or from a molecule that the method binds by under 3kT. They haven't been checked against measurements, and aren't rates of growth or etching.", "tables": [{"of": "From the adsorbed complex over the saddle. The molecule can desorb instead, so this doesn't rank gases by how readily they react. The products lie above this saddle, so the whole step can be far slower.", "rates": [{"celsius": 150, "log10_per_second": {"r²SCAN+rVV10": 9.0, "HSE06-D3(BJ)": 9.2, "rev-vdW-DF2": 9.7, "RPBE": 10.1, "ωB97M-V": 9.9}, "spread_in_decades": 0.9}, {"celsius": 250, "log10_per_second": {"r²SCAN+rVV10": 9.8, "HSE06-D3(BJ)": 9.9, "rev-vdW-DF2": 10.3, "RPBE": 10.6, "ωB97M-V": 10.5}, "spread_in_decades": 0.7}, {"celsius": 350, "log10_per_second": {"r²SCAN+rVV10": 10.3, "HSE06-D3(BJ)": 10.4, "rev-vdW-DF2": 10.8, "RPBE": 11.0, "ωB97M-V": 10.9}, "spread_in_decades": 0.6}]}, {"of": "Backwards from the path's end over the saddle. The molecule can desorb instead, so this doesn't rank gases by how readily they react.", "rates": [{"celsius": 150, "log10_per_second": {"r²SCAN+rVV10": -5.6, "HSE06-D3(BJ)": -5.0, "rev-vdW-DF2": -4.7, "RPBE": -4.1, "ωB97M-V": -5.5}, "spread_in_decades": 0.9}, {"celsius": 250, "log10_per_second": {"r²SCAN+rVV10": -2.2, "HSE06-D3(BJ)": -1.7, "rev-vdW-DF2": -1.4, "RPBE": -1.0, "ωB97M-V": -2.1}, "spread_in_decades": 0.8}, {"celsius": 350, "log10_per_second": {"r²SCAN+rVV10": 0.1, "HSE06-D3(BJ)": 0.5, "rev-vdW-DF2": 0.8, "RPBE": 1.2, "ωB97M-V": 0.2}, "spread_in_decades": 0.7}]}]}, "states": {"about": "All of these are r²SCAN+rVV10's, unless a key names another method. An atom's number is its place in the cell, and a bonded neighbour is any atom within about 1.3 times the sum of the covalent radii, which at a saddle can be a mere contact. Energies count from the surface before the step, with any arriving gas far away. An imaginary wavenumber is from DFT's curvature along a direction that the optimiser's model gave, so its size is a lower limit. Stiff vibrations are the harmonic ones above 1300 cm⁻¹, of the atoms around the reacting bonds alone. A slab's gap and edges are those of the whole thin slab at its k-points, surface states and underside included, so they aren't the material's own. Where a molecule has no bound empty level, its LUMO is a state of its box. The dipole is the whole cell's, and is positive where its positive end is on top.", "in_order": [{"state": "the surface before the step", "is": "a minimum", "bonded_neighbours_Å": {"Ga127": "N107 1.98, N111 1.98, N100 1.99, F144 2.08, F147 2.12, F151 2.23", "F142": "Ga118 1.76"}, "bader_charges_e": {"Ga127": 1.9, "F142": -0.75}, "gap_eV": {"r²SCAN+rVV10": 2.46, "HSE06-D3(BJ)": 3.31}, "band_edges_from_the_vacuum_eV": {"r²SCAN+rVV10": {"highest_filled": -8.17, "lowest_empty": -5.71}, "HSE06-D3(BJ)": {"highest_filled": -8.77, "lowest_empty": -5.46}}, "dipole_e_Å": -3.0}, {"state": "the arriving gas", "is": "a molecule of AlC₂H₆Cl", "lengths_Å": {"Al153–C155": 1.94}, "bonded_neighbours_Å": {"Al153": "C159 1.94, C155 1.94, Cl154 2.11", "C155": "H156 1.09, H158 1.09, H157 1.09, Al153 1.94"}, "bader_charges_e": {"Al153": 2.36, "C155": -0.77}, "homo_lumo_gap_eV": {"r²SCAN+rVV10": 5.82, "HSE06-D3(BJ)": 6.49}}, {"state": "the adsorbed complex", "is": "a minimum off the path, the lowest that was found with the gas whole, which may lie at another site", "energy_eV": -3.25, "lengths_Å": {"Al153–C155": 1.91, "Al153–F151": 1.74, "C159–Ga117": 2.05}, "bonded_neighbours_Å": {"Ga117": "N101 1.95, N97 1.95, N107 1.95, C159 2.05", "F151": "Al153 1.74, Ga115 1.93", "Al153": "F151 1.74, C155 1.91, C159 2.05, Cl154 2.26", "C155": "H156 1.09, H157 1.09, H158 1.09, Al153 1.91", "C159": "H160 1.11, H161 1.11, H162 1.11, Ga117 2.05, Al153 2.05"}, "bader_charges_e": {"Ga117": 1.61, "F151": -0.85, "Al153": 2.47, "C155": -0.79, "C159": -0.94, "sum over the atoms from the gas": 0.55}, "gap_eV": {"r²SCAN+rVV10": 2.56, "HSE06-D3(BJ)": 3.38}, "dipole_e_Å": -2.73, "other_bonds_since_the_reactants": "Ga116–F142, Ga117–C159, Ga119–F152, Ga127–Cl154 and F151–Al153 formed, and Ga117–F141, Ga117–F148, Ga122–F150, Ga127–F144, Ga127–F147 and Ga127–F151 parted"}, {"state": "the path's start", "is": "a minimum", "energy_eV": -3.04, "lengths_Å": {"C155–Ga127": 2.01, "Al153–F142": 3.53, "Al153–C155": 2.2}, "other_bonds_since_the_reactants": "Ga113–F150, Ga116–Cl154, Ga126–F148, F147–Al153 and Al153–H156 formed, and Ga113–F141, Ga116–F146, Ga117–F148, Ga127–F144, Ga127–F147 and Ga127–F151 parted"}, {"state": "the saddle", "is": "a saddle", "energy_eV": -2.95, "lengths_Å": {"C155–Ga127": 1.99, "Al153–F142": 2.8, "Al153–C155": 2.61}, "angles_deg": {"Al153–C155–Ga127": 112, "C155–Al153–F142": 137}, "imaginary_wavenumber_per_cm": 128, "bonded_neighbours_Å": {"Ga127": "N107 1.97, N111 1.97, N100 1.99, C155 1.99", "F142": "Ga118 1.79", "Al153": "F147 1.71, C159 1.90, Cl154 2.17", "C155": "H157 1.09, H158 1.10, H156 1.10, Ga127 1.99"}, "bader_charges_e": {"Ga127": 1.57, "F142": -0.76, "Al153": 2.45, "C155": -0.54}, "gap_eV": {"r²SCAN+rVV10": 2.56, "HSE06-D3(BJ)": 3.38}, "dipole_e_Å": -2.6, "other_bonds_since_the_reactants": "Ga113–F150, Ga116–Cl154, Ga126–F148 and F147–Al153 formed, and Ga113–F141, Ga116–F146, Ga117–F148, Ga127–F144, Ga127–F147 and Ga127–F151 parted"}, {"state": "the path's end", "is": "a minimum", "energy_eV": -4.47, "lengths_Å": {"C155–Ga127": 1.95, "Al153–F142": 1.74, "Al153–C155": 4.2}, "bonded_neighbours_Å": {"Ga127": "C155 1.95, N107 1.98, N111 1.99, N100 1.99", "F142": "Al153 1.74, Ga118 1.92", "Al153": "F142 1.74, F147 1.75, C159 1.90, Cl154 2.24", "C155": "H158 1.09, H157 1.09, H156 1.09, Ga127 1.95"}, "bader_charges_e": {"Ga127": 1.53, "F142": -0.85, "Al153": 2.5, "C155": -0.45}, "gap_eV": {"r²SCAN+rVV10": 2.56, "HSE06-D3(BJ)": 3.38}, "dipole_e_Å": -2.68, "other_bonds_since_the_reactants": "Ga113–F150, Ga116–Cl154 and F147–Al153 formed, and Ga116–F146, Ga127–F144, Ga127–F147 and Ga127–F151 parted"}, {"state": "the surface after the step", "is": "a minimum", "lengths_Å": {"C155–Ga127": 1.95}, "stiff_vibrations_per_cm": [1430, 1452, 3008, 3090, 3123], "bonded_neighbours_Å": {"Ga127": "C155 1.95, N107 1.96, N111 2.00, N100 2.00", "C155": "H156 1.09, H158 1.09, H157 1.10, Ga127 1.95"}, "bader_charges_e": {"Ga127": 1.54, "C155": -0.44}, "gap_eV": {"r²SCAN+rVV10": 2.5, "HSE06-D3(BJ)": 3.34}, "band_edges_from_the_vacuum_eV": {"r²SCAN+rVV10": {"highest_filled": -8.1, "lowest_empty": -5.59}, "HSE06-D3(BJ)": {"highest_filled": -8.71, "lowest_empty": -5.37}}, "dipole_e_Å": -2.94, "other_bonds_since_the_reactants": "Ga113–F150, Ga118–F152, Ga128–F146 and Ga128–F151 formed, and Ga116–F146, Ga127–F144, Ga127–F147 and Ga127–F151 parted"}, {"state": "the leaving gas", "is": "a molecule of AlCH₃ClF", "lengths_Å": {"Al153–F142": 1.64}, "stiff_vibrations_per_cm": [1444, 1445, 3031, 3099, 3122], "bonded_neighbours_Å": {"F142": "Al153 1.64", "Al153": "F142 1.64, C159 1.92, Cl154 2.09"}, "bader_charges_e": {"F142": -0.89, "Al153": 2.44}, "homo_lumo_gap_eV": {"r²SCAN+rVV10": 6.9, "HSE06-D3(BJ)": 7.41}}]}, "structures": {"about": "Positions in Å of the reacting groups and the atoms that hold them, with the vacuum along +z. The minima and saddles are r²SCAN+rVV10's. The slab is periodic in its plane, so two bonded atoms may be printed a cell apart.", "the path's start": "N100 4.79 10.10 14.75; N107 3.18 7.40 14.69; N111 1.60 10.07 14.74; Ga116 6.38 9.19 15.29; Ga118 7.96 6.40 15.41; Ga127 3.20 9.20 15.47; F142 7.71 6.36 17.15; F147 4.83 6.66 17.14; Al153 4.77 7.95 18.29; Cl154 6.47 9.20 17.63; C155 3.11 9.13 17.48; H156 2.82 8.14 17.88; H157 2.16 9.63 17.74; H158 3.82 9.77 18.03; C159 4.65 7.53 20.14; H160 3.71 7.03 20.37; H161 5.47 6.87 20.44; H162 4.70 8.43 20.76", "the saddle": "N100 4.78 10.10 14.75; N107 3.17 7.41 14.69; N111 1.61 10.07 14.75; Ga116 6.38 9.20 15.25; Ga118 7.94 6.40 15.42; Ga127 3.20 9.19 15.52; F142 7.58 6.45 17.17; F147 4.93 6.54 17.11; Al153 5.33 7.67 18.32; Cl154 6.63 9.25 17.60; C155 3.27 9.03 17.51; H156 3.17 7.97 17.79; H157 2.37 9.46 17.96; H158 4.10 9.61 17.93; C159 5.17 7.24 20.17; H160 4.21 6.76 20.37; H161 5.96 6.55 20.46; H162 5.25 8.13 20.80", "the path's end": "N100 4.76 10.08 14.76; N107 3.17 7.40 14.74; N111 1.57 10.08 14.74; Ga116 6.36 9.20 15.31; Ga118 7.99 6.41 15.25; Ga127 3.16 9.20 15.56; F142 7.80 6.41 17.16; F147 5.16 6.46 17.20; Al153 6.51 6.98 18.18; Cl154 6.44 9.15 17.64; C155 3.01 9.21 17.51; H156 3.38 8.27 17.93; H157 1.97 9.31 17.80; H158 3.59 10.03 17.93; C159 6.52 6.55 20.04; H160 5.53 6.68 20.48; H161 6.82 5.51 20.18; H162 7.22 7.18 20.59"}, "notes_on_the_results": {"doubts": ["By the path's start, Ga113–F150 and Ga126–F148 formed too. The equation doesn't show that, and the energies include it.", "By the surface after the step, Ga118–F152 and Ga128–F146 formed too. The equation doesn't show that, and the energies include it.", "One of the potential's lowest adsorbed complexes reacted as DFT relaxed it, by this step or another, so there may be a way with no barrier.", "At the path's start Ga127 has already lost F144, F147 and F151. That opening's saddle wasn't sought, and may be the higher one.", "This path leaves the surface 0.31 eV above its lowest form, so its reaction energy, and any rise to its products, overstate what the exchange has to cost.", "In the adsorbed complex the gas's Cl is on the reacting atom, and a CH₃ bridges to Ga117. In r²SCAN+rVV10 0.21 eV of the barrier (69%) is its rearrangement from there to the path's start, which undoes both bonds."]}, "run_times": ["search for a molecule's low forms with the learned potential OrbMol-v2, 2 runs (7 to 10 atoms): 16 to 21 s each on 8 vCPUs (AMD EPYC).", "search for the step's paths with the learned potential PET-MAD and D3(BJ) (162 atoms): 19,848 s on 16 vCPUs (AMD EPYC).", "r²SCAN+rVV10 relaxation, with the learned potential PET-MAD choosing the steps, 14 runs (152 to 162 atoms): 59 to 513 s each on 16 vCPUs (AMD EPYC, AMD EPYC 9755, Intel Xeon).", "r²SCAN+rVV10 single point, with a search for lower electronic states, 17 runs (152 to 162 atoms): 83 to 232 s each on 16 vCPUs (AMD EPYC, AMD EPYC 9755, Intel Xeon, Intel Xeon 6975P-C, Intel Xeon Platinum 8488C).", "r²SCAN+rVV10 relaxation of a molecule in the DFT code, with the learned potential PET-MAD choosing the steps, 3 runs (7 to 10 atoms): 19 to 41 s each on 8 vCPUs (AMD EPYC, AMD EPYC 9755).", "r²SCAN+rVV10 single point of a molecule in the DFT code, with a search for lower electronic states, 5 runs (7 to 10 atoms): 25 to 54 s each on 8 vCPUs (AMD EPYC, AMD EPYC 9755).", "r²SCAN+rVV10 search for saddles and their ends in the DFT code, with the learned potential PET-MAD choosing the steps (162 atoms): 2,004 s on 16 vCPUs (AMD EPYC).", "rev-vdW-DF2 single point of a molecule in the DFT code, with a search for lower electronic states, 4 runs (7 to 10 atoms): 18 to 50 s each on 8 vCPUs (AMD EPYC, Intel Xeon).", "RPBE single point of a molecule in the DFT code, with a search for lower electronic states, 4 runs (7 to 10 atoms): 11 to 24 s each on 8 vCPUs (AMD EPYC).", "HSE06-D3(BJ) single point of a molecule in the DFT code, with a search for lower electronic states, 4 runs (7 to 10 atoms): 32 to 66 s each on 8 vCPUs (AMD EPYC, Intel Xeon).", "ωB97M-V single point of a molecule in the DFT code, with a search for lower electronic states, 2 runs (7 to 10 atoms): 50 to 71 s each on 8 vCPUs (AMD EPYC).", "rev-vdW-DF2 single point, with a search for lower electronic states, 4 runs (152 to 162 atoms): 107 to 170 s each on 16 vCPUs (AMD EPYC 9755, Intel Xeon).", "RPBE single point, with a search for lower electronic states, 4 runs (152 to 162 atoms): 48 to 164 s each on 16 vCPUs (AMD EPYC, AMD EPYC 9755, Intel Xeon).", "HSE06-D3(BJ) single point, with a search for lower electronic states, 3 runs (152 to 162 atoms): 17 to 29 s each on one H100.", "ωB97M-V single point, with a search for lower electronic states, 3 runs (152 to 162 atoms): 40 to 53 s each on one H100.", "rev-vdW-DF2 single points on 4 structures in the DFT code, with a search for lower electronic states (162 atoms): 785 s on 16 vCPUs (Intel Xeon).", "RPBE single points on 4 structures in the DFT code, with a search for lower electronic states (162 atoms): 319 s on 16 vCPUs (Intel Xeon).", "HSE06-D3(BJ) single points on 4 structures in the DFT code, with a search for lower electronic states (162 atoms): 73 s on one H100.", "ωB97M-V single points on 4 structures in the DFT code, with a search for lower electronic states (162 atoms): 175 s on one H100.", "r²SCAN+rVV10 force constants by finite differences in the DFT code, 6 runs (152 to 162 atoms): 986 to 3,282 s each on 16 vCPUs (AMD EPYC, AMD EPYC 9755, Intel Xeon).", "r²SCAN+rVV10 force constants by finite differences in the DFT code, 2 runs (7 to 10 atoms): 167 to 241 s each on 8 vCPUs (AMD EPYC).", "search for bound states with the learned potential PET-MAD and D3(BJ) (162 atoms): 407 s on 16 vCPUs (Intel Xeon).", "search for low forms with the learned potential PET-MAD and D3(BJ), 2 runs (152 to 155 atoms): 3,274 to 3,338 s each on 16 vCPUs (AMD EPYC, Intel Xeon).", "HSE06-D3(BJ) single point, with a search for lower electronic states (152 atoms): 371 s on 16 vCPUs (AMD EPYC).", "ωB97M-V single point, with a search for lower electronic states (152 atoms): 1,435 s on 16 vCPUs (Intel Xeon).", "r²SCAN+rVV10 relaxation of a molecule in the DFT code, with the learned potential OrbMol-v2 choosing the steps, 2 runs (7 to 10 atoms): 19 to 20 s each on 16 vCPUs (AMD EPYC).", "a run of the DFT code that needed more memory, 2 runs (7 to 10 atoms): 33 to 47 s each on 8 vCPUs (AMD EPYC).", "ωB97M-V single point of a molecule in the DFT code, with a search for lower electronic states, 2 runs (7 to 10 atoms): 16 to 17 s each on one H200."]}